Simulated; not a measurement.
{"series": "elimination from an adsorbed fragment, as the reaction changes (crystal: GaN; face: (0001); cover of the other sites: H; site: two neighbouring top atoms)", "what_changes": "the reaction", "about": "These values are gathered from the members' own records, and the series may have further members that aren't given here. A pair of members is compared in the methods that have both. The methods disagree on it if two put it in opposite orders, each by more than any stated margin, and it's otherwise too close to tell if one is within that margin. Signs are counted likewise. A percentage is null where the mean size is within the margin. Agreement between methods doesn't show that they're right.", "quantities": [{"quantity": "the barrier from the lowest earlier minimum on the surface to the saddle, in eV", "methods_and_checks": ["Plane-wave PAW DFT on slabs in the DFT code, with no zero-point terms. A learned potential proposed the structures, r²SCAN+rVV10 converged them, and any other method is a single point on those. This sort of step hasn't been checked against measurements. Where 17 of our saddles' energies from the gas were set against experiments, mostly for small molecules on silicon and metals, r²SCAN+rVV10 was off by 0.38 eV on average (70% of their mean size), and too low in 16. On the same structures the error was 0.30 eV (55%) in rev-vdW-DF2, 0.28 eV (51%) in RPBE. RPBE has no dispersion term, so can put a state that dispersion binds, as it does a large adsorbed molecule, far too high. The methods' agreement is therefore also counted without it."], "members": [{"member": "CH₃* + H* → CH₂* + H₂(g), at two neighbouring top atoms (Ga–CH₃ and Ga–H), with one top atom in four uncovered", "r²SCAN+rVV10": 2.4, "HSE06-D3(BJ)": 2.46, "rev-vdW-DF2": 2.32, "RPBE": 2.45, "ωB97M-V": 2.68}, {"member": "NH₂* + H* → NH* + H₂(g), at two neighbouring top atoms (Ga–NH₂ and Ga–H), with one top atom in four uncovered", "note": "Its own record lists a doubt.", "r²SCAN+rVV10": 1.93, "HSE06-D3(BJ)": 2.01, "rev-vdW-DF2": 1.84, "RPBE": 1.83, "ωB97M-V": 2.08}, {"member": "OH* + H* → O* + H₂(g), at two neighbouring top atoms (Ga–OH and Ga–H), with one top atom in four uncovered", "note": "Its own record lists a doubt.", "r²SCAN+rVV10": 1.43, "HSE06-D3(BJ)": 1.55, "rev-vdW-DF2": 1.35, "RPBE": 1.45, "ωB97M-V": 1.62}], "agreement": {"margin": 0.03, "all methods but RPBE": {"on_each_member's_sign": {"agree": 3, "disagree": 0}, "on_each_pair's_order": {"agree": 3, "disagree": 0}}, "all methods": {"on_each_member's_sign": {"agree": 3, "disagree": 0}, "on_each_pair's_order": {"agree": 3, "disagree": 0}}, "HSE06-D3(BJ) against r²SCAN+rVV10": {"on_each_member's_sign": {"agree": 3, "disagree": 0}, "on_each_pair's_order": {"agree": 3, "disagree": 0}, "mean_difference": 0.0867, "mean_absolute_difference_as_percent_of_the_mean_size": 4.5, "mean_absolute_difference_in_changes_between_members_as_percent_of_their_mean_size": 6.2}, "rev-vdW-DF2 against r²SCAN+rVV10": {"on_each_member's_sign": {"agree": 3, "disagree": 0}, "on_each_pair's_order": {"agree": 3, "disagree": 0}, "mean_difference": -0.0833, "mean_absolute_difference_as_percent_of_the_mean_size": 4.3, "mean_absolute_difference_in_changes_between_members_as_percent_of_their_mean_size": 1.0}, "ωB97M-V against r²SCAN+rVV10": {"on_each_member's_sign": {"agree": 3, "disagree": 0}, "on_each_pair's_order": {"agree": 3, "disagree": 0}, "mean_difference": 0.207, "mean_absolute_difference_as_percent_of_the_mean_size": 10.8, "mean_absolute_difference_in_changes_between_members_as_percent_of_their_mean_size": 13.4}, "RPBE against r²SCAN+rVV10": {"on_each_member's_sign": {"agree": 3, "disagree": 0}, "on_each_pair's_order": {"agree": 3, "disagree": 0}, "mean_difference": -0.01, "mean_absolute_difference_as_percent_of_the_mean_size": 3.0, "mean_absolute_difference_in_changes_between_members_as_percent_of_their_mean_size": 15.5}}}, {"quantity": "the largest rise on the whole way from the reactants to the products, any desorption included, in eV", "methods_and_checks": ["Plane-wave PAW DFT on slabs in the DFT code, with no zero-point terms. A learned potential proposed the structures, r²SCAN+rVV10 converged them, and any other method is a single point on those. This sort of step hasn't been checked against measurements. Where 17 of our saddles' energies from the gas were set against experiments, mostly for small molecules on silicon and metals, r²SCAN+rVV10 was off by 0.38 eV on average (70% of their mean size), and too low in 16. On the same structures the error was 0.30 eV (55%) in rev-vdW-DF2, 0.28 eV (51%) in RPBE. RPBE has no dispersion term, so can put a state that dispersion binds, as it does a large adsorbed molecule, far too high. The methods' agreement is therefore also counted without it."], "members": [{"member": "CH₃* + H* → CH₂* + H₂(g), at two neighbouring top atoms (Ga–CH₃ and Ga–H), with one top atom in four uncovered", "r²SCAN+rVV10": 2.4, "HSE06-D3(BJ)": 2.46, "rev-vdW-DF2": 2.32, "RPBE": 2.45, "ωB97M-V": 2.68}, {"member": "NH₂* + H* → NH* + H₂(g), at two neighbouring top atoms (Ga–NH₂ and Ga–H), with one top atom in four uncovered", "note": "Its own record lists a doubt.", "r²SCAN+rVV10": 1.93, "HSE06-D3(BJ)": 2.01, "rev-vdW-DF2": 1.84, "RPBE": 1.83, "ωB97M-V": 2.08}, {"member": "OH* + H* → O* + H₂(g), at two neighbouring top atoms (Ga–OH and Ga–H), with one top atom in four uncovered", "note": "Its own record lists a doubt.", "r²SCAN+rVV10": 1.43, "HSE06-D3(BJ)": 1.55, "rev-vdW-DF2": 1.35, "RPBE": 1.45, "ωB97M-V": 1.62}], "agreement": {"margin": 0.03, "all methods but RPBE": {"on_each_member's_sign": {"agree": 3, "disagree": 0}, "on_each_pair's_order": {"agree": 3, "disagree": 0}}, "all methods": {"on_each_member's_sign": {"agree": 3, "disagree": 0}, "on_each_pair's_order": {"agree": 3, "disagree": 0}}, "HSE06-D3(BJ) against r²SCAN+rVV10": {"on_each_member's_sign": {"agree": 3, "disagree": 0}, "on_each_pair's_order": {"agree": 3, "disagree": 0}, "mean_difference": 0.0867, "mean_absolute_difference_as_percent_of_the_mean_size": 4.5, "mean_absolute_difference_in_changes_between_members_as_percent_of_their_mean_size": 6.2}, "rev-vdW-DF2 against r²SCAN+rVV10": {"on_each_member's_sign": {"agree": 3, "disagree": 0}, "on_each_pair's_order": {"agree": 3, "disagree": 0}, "mean_difference": -0.0833, "mean_absolute_difference_as_percent_of_the_mean_size": 4.3, "mean_absolute_difference_in_changes_between_members_as_percent_of_their_mean_size": 1.0}, "ωB97M-V against r²SCAN+rVV10": {"on_each_member's_sign": {"agree": 3, "disagree": 0}, "on_each_pair's_order": {"agree": 3, "disagree": 0}, "mean_difference": 0.207, "mean_absolute_difference_as_percent_of_the_mean_size": 10.8, "mean_absolute_difference_in_changes_between_members_as_percent_of_their_mean_size": 13.4}, "RPBE against r²SCAN+rVV10": {"on_each_member's_sign": {"agree": 3, "disagree": 0}, "on_each_pair's_order": {"agree": 3, "disagree": 0}, "mean_difference": -0.01, "mean_absolute_difference_as_percent_of_the_mean_size": 3.0, "mean_absolute_difference_in_changes_between_members_as_percent_of_their_mean_size": 15.5}}}, {"quantity": "the reaction energy, in eV", "methods_and_checks": ["Plane-wave PAW DFT on slabs in the DFT code, with no zero-point terms. A learned potential proposed the structures, r²SCAN+rVV10 converged them, and any other method is a single point on those. This sort of step hasn't been checked against measurements. Where 17 of our saddles' energies from the gas were set against experiments, mostly for small molecules on silicon and metals, r²SCAN+rVV10 was off by 0.38 eV on average (70% of their mean size), and too low in 16. On the same structures the error was 0.30 eV (55%) in rev-vdW-DF2, 0.28 eV (51%) in RPBE. RPBE has no dispersion term, so can put a state that dispersion binds, as it does a large adsorbed molecule, far too high. The methods' agreement is therefore also counted without it."], "members": [{"member": "CH₃* + H* → CH₂* + H₂(g), at two neighbouring top atoms (Ga–CH₃ and Ga–H), with one top atom in four uncovered", "r²SCAN+rVV10": 1.85, "HSE06-D3(BJ)": 1.93, "rev-vdW-DF2": 1.66, "RPBE": 1.51, "ωB97M-V": 1.94}, {"member": "NH₂* + H* → NH* + H₂(g), at two neighbouring top atoms (Ga–NH₂ and Ga–H), with one top atom in four uncovered", "note": "Its own record lists a doubt.", "r²SCAN+rVV10": 1.46, "HSE06-D3(BJ)": 1.56, "rev-vdW-DF2": 1.27, "RPBE": 1.06, "ωB97M-V": 1.58}, {"member": "OH* + H* → O* + H₂(g), at two neighbouring top atoms (Ga–OH and Ga–H), with one top atom in four uncovered", "note": "Its own record lists a doubt.", "r²SCAN+rVV10": 1.26, "HSE06-D3(BJ)": 1.4, "rev-vdW-DF2": 1.08, "RPBE": 0.96, "ωB97M-V": 1.4}], "agreement": {"margin": 0.03, "all methods but RPBE": {"on_each_member's_sign": {"agree": 3, "disagree": 0}, "on_each_pair's_order": {"agree": 3, "disagree": 0}}, "all methods": {"on_each_member's_sign": {"agree": 3, "disagree": 0}, "on_each_pair's_order": {"agree": 3, "disagree": 0}}, "HSE06-D3(BJ) against r²SCAN+rVV10": {"on_each_member's_sign": {"agree": 3, "disagree": 0}, "on_each_pair's_order": {"agree": 3, "disagree": 0}, "mean_difference": 0.107, "mean_absolute_difference_as_percent_of_the_mean_size": 7.0, "mean_absolute_difference_in_changes_between_members_as_percent_of_their_mean_size": 10.2}, "rev-vdW-DF2 against r²SCAN+rVV10": {"on_each_member's_sign": {"agree": 3, "disagree": 0}, "on_each_pair's_order": {"agree": 3, "disagree": 0}, "mean_difference": -0.187, "mean_absolute_difference_as_percent_of_the_mean_size": 12.3, "mean_absolute_difference_in_changes_between_members_as_percent_of_their_mean_size": 1.7}, "ωB97M-V against r²SCAN+rVV10": {"on_each_member's_sign": {"agree": 3, "disagree": 0}, "on_each_pair's_order": {"agree": 3, "disagree": 0}, "mean_difference": 0.117, "mean_absolute_difference_as_percent_of_the_mean_size": 7.7, "mean_absolute_difference_in_changes_between_members_as_percent_of_their_mean_size": 8.5}, "RPBE against r²SCAN+rVV10": {"on_each_member's_sign": {"agree": 3, "disagree": 0}, "on_each_pair's_order": {"agree": 3, "disagree": 0}, "mean_difference": -0.347, "mean_absolute_difference_as_percent_of_the_mean_size": 22.8, "mean_absolute_difference_in_changes_between_members_as_percent_of_their_mean_size": 16.9}}}]}